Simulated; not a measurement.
{"material": "amorphous Ge₂₃Sb₁₈Se₄₁Te₁₈", "nominal_atomic_percent": {"Ge": 23.0, "Sb": 18.0, "Se": 41.0, "Te": 18.0}, "how_its_cells_were_made": "A learned potential (a NEP) cooled 6 melts of about 100 atoms (starting temperature 1200 K) at 0.7 K/ps, under 0.3 GPa, and another, PET-MAD, annealed them. VASP, in r²SCAN+rVV10 without spin, then relaxed each glass's atoms and volume at 0 K. The melts were cooled under a load, which was chosen to bring six trial glasses near their measured densities. So fast a quench leaves more disorder than a real glass has, and the composition may really crystallise or unmix.", "cell": "Number 2 of 6. One cell's values scatter about the glass's.", "atoms_in_the_cell": {"Ge": 23, "Sb": 18, "Se": 41, "Te": 18}, "structure": {"method": "A learned potential's quench, last relaxed in r²SCAN+rVV10 by our DFT code.", "cubic_cell_side_angstrom": 14.592, "positions_angstrom": {"Ge": [[7.18, 10.02, 4.25], [5.41, 11.22, 13.73], [2.21, 13.69, 13.72], [9.19, 8.33, 6.58], [5.11, 3.12, 5.11], [12.81, 8.83, 11.91], [11.26, 3.34, 7.12], [13.06, 6.75, 0.39], [11.83, 1.91, 0.24], [4.49, 7.3, 14.51], [9.74, 3.52, 14.22], [13.57, 2.65, 9.12], [0.66, 8.32, 9.36], [9.8, 11.14, 8.77], [0.03, 12.64, 3.72], [7.01, 1.91, 0.93], [6.28, 13.42, 8.9], [4.45, 0.14, 13.33], [13.9, 0.67, 12.08], [10.0, 7.14, 13.39], [9.08, 2.19, 3.9], [9.04, 13.56, 2.23], [5.3, 9.08, 1.99]], "Sb": [[2.03, 9.95, 13.21], [12.76, 13.94, 0.87], [8.83, 12.63, 11.66], [5.66, 3.64, 12.51], [2.33, 5.47, 2.44], [8.54, 6.0, 10.05], [11.48, 5.62, 5.74], [2.13, 5.74, 6.44], [4.71, 5.83, 9.38], [0.51, 8.97, 3.23], [0.5, 4.56, 10.29], [1.59, 11.18, 6.81], [12.37, 10.53, 5.73], [4.32, 14.1, 5.95], [13.61, 3.36, 3.47], [10.72, 14.54, 8.46], [2.33, 0.66, 10.22], [10.27, 10.23, 0.45]], "Se": [[7.08, 7.91, 3.26], [0.72, 7.88, 11.71], [12.15, 6.4, 12.55], [6.91, 0.01, 2.39], [13.7, 13.16, 13.12], [11.28, 3.29, 9.52], [0.3, 14.56, 2.39], [1.32, 1.93, 12.37], [7.56, 11.24, 9.72], [8.18, 5.8, 12.72], [14.43, 13.04, 6.07], [3.23, 12.96, 8.04], [10.68, 0.44, 3.17], [10.96, 4.01, 3.7], [4.87, 1.39, 11.28], [1.88, 11.19, 3.44], [11.99, 1.95, 12.39], [7.34, 9.76, 6.63], [2.46, 12.94, 11.33], [3.44, 11.77, 0.37], [9.9, 12.59, 6.92], [9.92, 12.91, 0.03], [4.51, 1.8, 7.13], [10.66, 8.66, 4.71], [14.01, 0.3, 9.69], [14.0, 5.79, 4.11], [2.08, 7.93, 0.27], [8.27, 1.57, 13.57], [6.73, 13.33, 6.49], [11.21, 12.11, 10.42], [4.76, 5.47, 1.63], [9.75, 9.36, 12.56], [10.49, 8.89, 8.54], [12.71, 11.31, 3.21], [7.01, 10.14, 0.46], [6.66, 7.67, 9.6], [6.43, 13.33, 13.28], [13.42, 2.28, 6.76], [5.18, 11.0, 3.69], [14.35, 8.85, 5.75], [2.37, 3.91, 8.65]], "Te": [[9.33, 11.37, 3.57], [10.45, 6.91, 1.31], [8.08, 4.13, 1.68], [8.66, 5.8, 6.53], [4.5, 9.64, 11.85], [9.21, 1.76, 6.73], [2.9, 7.7, 4.14], [3.58, 5.48, 12.23], [6.83, 3.75, 9.71], [5.02, 5.61, 6.3], [14.43, 10.76, 9.05], [13.66, 6.41, 8.56], [4.47, 2.17, 0.46], [13.15, 9.79, 14.48], [2.42, 3.41, 4.43], [8.43, 0.4, 10.07], [2.99, 8.18, 8.23], [13.81, 3.69, 0.66]]}}, "density": {"method": "The volume that VASP's r²SCAN+rVV10 gave after the learned potential's quench.", "known_error": "It was about 4% under the measured density in 32 chalcogenide glasses and films.", "g_per_cm3": 5.02}, "thermal_conductivity": {"method": "Calculated by the harmonic theory of Allen and Feldman, in r²SCAN+rVV10 without spin, by our plane-wave PAW DFT code. That relaxed the cell's atoms again at its volume, to 0.003 eV/Å, and found its force constants by perturbation theory, at 300 eV and Γ. They were interpolated to 4×4×4 wavevectors, with the long-ranged forces of the Born charges. A mode's diffusivity sums its couplings to the others by the heat flux, and we gave that sum's delta function a Gaussian's standard deviation of 0.34 meV, which is four spacings of the lower half of the modes. The modes have Bose–Einstein statistics, and the structure is frozen at every temperature. Anharmonicity, the long free paths of sound waves, any electrons' heat and a film's interfaces are left out.", "known_error": "It usually reads low, and it failed its check on changes. For about 35 chalcogenide glasses and films at room temperature, it gave a median of about 0.75 of the measured value, and 0.6 to 1.15 for eight in ten. Most bulk selenides read about 0.7, as did Ge₂Sb₂Te₅, the best-measured film, while one laboratory's films and two Te-rich glasses mostly read high. It followed the changes among bulk Ge–Ga–Se glasses, but among like tellurides it did worse than assuming none. Other temperatures are unchecked, and many such glasses soften or crystallise below 600 K.", "at_300_k_w_per_m_k": 0.151, "along_x_y_and_z_at_300_k_w_per_m_k": [0.145, 0.154, 0.153], "by_temperature_w_per_m_k": {"100 K": 0.138, "150 K": 0.145, "200 K": 0.148, "250 K": 0.15, "300 K": 0.151, "400 K": 0.151, "500 K": 0.152, "600 K": 0.152}}, "dielectric_response": {"method": "Perturbation theory in r²SCAN+rVV10 by our DFT code, on one shifted k-point, with the ions' part from the harmonic modes at Γ. One soft mode can dominate that part in a cell.", "known_error": "These weren't checked against measurements, and defect levels in a quenched cell's gap can inflate them. In 99 chalcogenide cells the electronic constant was a median 6% above that of a method in VASP, and the static one 9%. In this cell, the program warned that the k-points may be too few for this response.", "electronic_dielectric_constant": 11.2, "static_dielectric_constant": 23.6, "mean_born_charges_e": {"Ge": 2.29, "Sb": 3.23, "Se": -1.97, "Te": -1.68}}, "run_times": ["r²SCAN+rVV10 relaxation, perturbation theory with a field and Allen–Feldman sums in our DFT code (100 atoms): 1,090 s on 16 vCPUs (AMD EPYC)."]}